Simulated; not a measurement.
{"formula": "Au4SnSb", "space_group": "P1", "property": "orbital make-up of the electronic states", "method": {"name": "r²SCAN, with Löwdin's projections of the states", "program": "our DFT code", "known_error": "In our tests on 61 crystals, our DFT code and VASP agreed within 0.05 eV on a centre and 1 point on a share nine times in ten, but another choice of orbitals often changes a share by 10 to 60% of itself, and typically moves a centre by 0.1 eV, or by 0.3 for an early metal's d and 0.7 for a metal's p."}, "notes": ["Our DFT code projects the states on free atoms' orbitals, made orthogonal by Löwdin's method, and our own script averages over energy, so counts and shares are approximate.", "A shell's centre is the mean energy of the middle 80% of its filled states, over all its element's atoms, and its marks are the means around their 10% and 90% points. Its count includes its share of the bonds, so a formally empty shell has one too.", "Energies are from the Fermi level, and states are counted down to −12 eV, or −17 for Sn 5s, Sn 5p, Sb 5s and Sb 5p. A shell may have gaps between its marks, so its centre is a mean and needn't be a level. Weight in a distant band can pull a mark far out, and the centre too.", "Densities of states are of both spins, and are converged to about 5%, except beside narrow peaks and in dips. Those at the Fermi level are averaged over about 0.1 eV, so beside a steep edge they take in its tail.", "The rest of the states lies in shells that aren't named, such as most elements' outer s, or in no orbital, as between the atoms. Most metals' empty p shells aren't projected on, so their neighbours' counts and shares take in part of that weight.", "These states are calculated without spin–orbit coupling, which would split Au 5d, Sb 5p and Sn 5p."], "structure": {"cell": {"a": 4.187, "b": 4.838, "c": 7.67, "alpha": 77.93, "beta": 74.06, "gamma": 64.4}, "sites": [["Au", "1a", 0, 0, 0], ["Au", "1a", 0.0482, 0.2857, 0.6206], ["Au", "1a", 0.4138, 0.6889, 0.4888], ["Au", "1a", 0.6456, 0.5892, 0.1182], ["Sn", "1a", 0.2704, 0.2158, 0.2412], ["Sb", "1a", 0.6963, 0.8612, 0.7465]], "relaxed_in": "r²SCAN", "starting_structure": "a calculated one from the Alexandria database"}, "values": {"filled_shells": {"Au 5d": {"electrons_per_atom": 9.7, "centre_eV": -4.64, "lower_mark_eV": -6.1, "upper_mark_eV": -2.9}, "Sn 5s": {"electrons_per_atom": 1.7, "centre_eV": -7.29, "lower_mark_eV": -9.4, "upper_mark_eV": -1.5}, "Sn 5p": {"electrons_per_atom": 2.7, "centre_eV": -3.66, "lower_mark_eV": -6.6, "upper_mark_eV": -0.6}, "Sb 5s": {"electrons_per_atom": 1.8, "centre_eV": -9.47, "lower_mark_eV": -11.2, "upper_mark_eV": -2.4}, "Sb 5p": {"electrons_per_atom": 3.5, "centre_eV": -3.76, "lower_mark_eV": -6.8, "upper_mark_eV": -0.6}}, "states_at_the_fermi_level_per_eV_per_atom": 0.35, "mean_states_per_eV_per_atom_in_ranges_from_the_fermi_level": {"−1.5 to 0 eV": 0.39, "−0.3 to 0 eV": 0.36, "0 to 0.3 eV": 0.35, "0 to 1.5 eV": 0.32}, "shares_at_the_fermi_level_percent": {"Sn 5p": 26, "Sb 5p": 26, "Au 5d": 19, "Sn 5s": 4, "Sb 5s": 2, "the rest": 23}, "states_at_the_fermi_level_per_eV_per_atom_of_its_element": {"Au 5d": 0.1, "Sn 5s": 0.075, "Sn 5p": 0.56, "Sb 5s": 0.04, "Sb 5p": 0.54}}, "ground_state": {"method": "r²SCAN", "program": "our DFT code", "energy_above_hull_meV_per_atom": 49, "magnetic_order": "none"}, "notes_on_the_results": {"notes": ["Within 1.5 eV of the Fermi level the density of states, per eV and atom and averaged over about 0.1 eV, is highest (0.47) at −1.45 eV. Within 1.5 eV of the Fermi level it is lowest (0.28) at +0.90 eV.", "The remaining notes are on the crystal's structure and ground state.", "The crystal's structure is within 0.1 Å of space group Cm."]}, "run_times": {"this_property": ["Our DFT code, r²SCAN single point with density of states (6 atoms, 400 k-points, 2,430-point k-mesh for the density of states): 85 s on 16 vCPUs (AMD EPYC)."]}}